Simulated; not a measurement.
{"material": "amorphous ZrO₂ on Si₃Ge", "family": "amorphous insulators on silicon, germanium and other cubic channels", "design": {"channel": "Si3Ge", "host": "Zr", "guest": null, "share": 0.2, "nitrogen": 0}, "what": "one periodic stack of amorphous ZrO₂ and Si₃Ge(001), with two interfaces", "formula": "Zr38Ge24O92Si64", "method": "A stack is periodic, with two abrupt interfaces on Si₃Ge(001), and has no native oxide, interlayer, hydrogen or fixed charge. The insulator has just enough extra anions to take the electrons of the faces' cut bonds. The channel is an unstrained, ordered cell of eight atoms, and not a random alloy. The insulator was melted and quenched between the faces by the learned potential PET-MAD, with every mass set to 25 u, under restraints that keep the channel whole, its back bonds free of anions, the anions apart and the film unpolarised. Then r²SCAN relaxed it for up to about eight steps at one k-point, with the channel's inner planes held, and lined up the two sides by the potentials at their atoms. The insulator's edges are medians over 6 cells of the glass alone, which PET-MAD quenched and r²SCAN relaxed. They are from PBE0 with 1/ε∞ of exact exchange, in one snapshot of PET-MAD's zero-point and 300 K vibrations. The channel's edges are HSE06's at r²SCAN's lattice, with the valence edge raised as spin–orbit coupling raises r²SCAN's. The code is our DFT code, but for the channel's lattice and spin–orbit shift and the glass's ε∞, which are VASP's.", "check_against_measurements": {"summary": "This method failed its check, against internal photoemission from one group on 12 channels and photoemission from seven groups on silicon. Between channels, a change in the insulator's conduction edge over the channel's valence edge was 0.68 eV off (root mean square), where 0.5 was allowed and predicting no change gives 0.70. A change of insulator was 0.69 eV off for electrons, against 0.64, and 0.87 for holes, against 0.92. Without silica, both were about twice as far off as predicting no change. Against internal photoemission, the conduction edges of insulators other than silica lay 0.5 eV too low on silicon, on average, and 0.5 eV too high on germanium. Barriers for holes were 0.7 eV too high on average, and Al₂O₃'s and HfO₂'s on silicon 0.9 to 2.3 eV too high. Nine of the alloy channels weren't compared, SiGe among them. The channel's gap, which the barrier for electrons subtracts, is unchecked, as are the density, the permittivity and the bonds.", "properties": {}}, "caveats": ["The potential feels no long-range field, and it sets where the ions near the interface end up, and so the interface's dipole. Melting eight pairs again in r²SCAN moved their mean barriers by up to 0.7 eV, and the standard errors leave that out.", "A stack has a gap if r²SCAN gives it over 0.3 eV at its one k-point. The others are averaged in, and the mean is unsound if they are the majority.", "By our own rule, a cell is partly crystallised if its cations' strongest Bragg peak is over half a perfect crystal's. Glassy ones have 0.15 to 0.4 of it, and some lie between.", "The hybrid's gaps of these glasses can miss those of real films by about 2 eV either way. Silica's is 9.9 eV against a measured 8.9 (Afanas'ev and Stesmans, 2000)."], "against_photoemission": "This very pair wasn't compared. In the check's ZrO₂ on Si, the insulator's conduction edge over the channel's valence edge is 0.57 eV below the median of 3 series of measurements (whose values span 1.0 eV), and the barrier for holes is 0.30 eV above the median of 3 series of measurements (whose values span 0.6 eV). This design may miss by another amount.", "this_stack": {"electron_barrier_ev": null, "hole_barrier_ev": null, "r2scan_gap_at_one_k_point_ev": 0.438}, "mean_of_all_stacks": {"electron_barrier_ev": null, "hole_barrier_ev": null, "percent_with_a_gap": 100.0}, "partly_crystallised": false, "strongest_bragg_peak_of_the_cations": 0.34, "mean_atom_of_the_channel_faces": {"bonds_to_insulator_anions": 2.062, "bonds_to_insulator_cations": 0.0, "bonds_along_the_face": 0.0, "share_with_under_four_bonds": 0.062}, "largest_force_left_ev_angstrom": 0.212, "quench_ps": 13.8, "structure_from_learned_potential": {"lattice_angstrom": [[10.99, 0.0, 0.0], [0.0, 10.99, 0.0], [0.0, 0.0, 30.417]], "sites_fractional": [["Si", 0.9542, 0.9851, 0.4601], ["Si", 0.2532, 0.2793, 0.4511], ["Si", 0.9704, 0.495, 0.4475], ["Si", 0.2749, 0.7756, 0.4615], ["Si", 0.476, 0.9858, 0.4508], ["Si", 0.7738, 0.2807, 0.4545], ["Si", 0.4647, 0.4799, 0.4553], ["Si", 0.7585, 0.7687, 0.457], ["Ge", 0.1171, 0.3841, 0.405], ["Si", 0.3683, 0.1326, 0.409], ["Ge", 0.1149, 0.8754, 0.4172], ["Si", 0.372, 0.6326, 0.411], ["Ge", 0.6166, 0.375, 0.4112], ["Si", 0.8696, 0.1283, 0.4092], ["Ge", 0.6187, 0.8723, 0.4087], ["Si", 0.863, 0.6357, 0.4065], ["Si", 0.9977, 0.2471, 0.362], ["Ge", 0.2429, 0.9993, 0.3649], ["Si", 0.0006, 0.7519, 0.3639], ["Ge", 0.2519, 0.5067, 0.3617], ["Si", 0.498, 0.2479, 0.3627], ["Ge", 0.7469, 0.0009, 0.3625], ["Si", 0.4987, 0.7466, 0.3624], ["Ge", 0.744, 0.5013, 0.3622], ["Si", 0.1236, 0.1264, 0.3162], ["Si", 0.3764, 0.3736, 0.3162], ["Si", 0.1236, 0.6264, 0.3162], ["Si", 0.3764, 0.8736, 0.3162], ["Si", 0.6236, 0.1264, 0.3162], ["Si", 0.8764, 0.3736, 0.3162], ["Si", 0.6236, 0.6264, 0.3162], ["Si", 0.8764, 0.8736, 0.3162], ["Si", 0.9986, 0.0014, 0.272], ["Si", 0.2514, 0.2486, 0.272], ["Si", 0.9986, 0.5014, 0.272], ["Si", 0.2514, 0.7486, 0.272], ["Si", 0.4986, 0.0014, 0.272], ["Si", 0.7514, 0.2486, 0.272], ["Si", 0.4986, 0.5014, 0.272], ["Si", 0.7514, 0.7486, 0.272], ["Ge", 0.1236, 0.3736, 0.2268], ["Si", 0.3764, 0.1264, 0.2268], ["Ge", 0.1236, 0.8736, 0.2268], ["Si", 0.3764, 0.6264, 0.2268], ["Ge", 0.6236, 0.3736, 0.2268], ["Si", 0.8764, 0.1264, 0.2268], ["Ge", 0.6236, 0.8736, 0.2268], ["Si", 0.8764, 0.6264, 0.2268], ["Si", 0.9986, 0.2486, 0.1807], ["Ge", 0.2514, 0.0014, 0.1807], ["Si", 0.9986, 0.7486, 0.1807], ["Ge", 0.2514, 0.5014, 0.1807], ["Si", 0.4986, 0.2486, 0.1807], ["Ge", 0.7514, 0.0014, 0.1807], ["Si", 0.4986, 0.7486, 0.1807], ["Ge", 0.7514, 0.5014, 0.1807], ["Si", 0.1236, 0.1264, 0.1355], ["Si", 0.3764, 0.3736, 0.1355], ["Si", 0.1236, 0.6264, 0.1355], ["Si", 0.3764, 0.8736, 0.1355], ["Si", 0.6236, 0.1264, 0.1355], ["Si", 0.8764, 0.3736, 0.1355], ["Si", 0.6236, 0.6264, 0.1355], ["Si", 0.8764, 0.8736, 0.1355], ["Si", 0.0033, 0.002, 0.0916], ["Si", 0.2492, 0.2457, 0.0915], ["Si", 0.0052, 0.4991, 0.0881], ["Si", 0.2556, 0.7436, 0.0893], ["Si", 0.512, 0.9921, 0.0921], ["Si", 0.7512, 0.2483, 0.0913], ["Si", 0.503, 0.5016, 0.09], ["Si", 0.754, 0.747, 0.0877], ["Ge", 0.1299, 0.3669, 0.0416], ["Si", 0.3851, 0.1216, 0.0527], ["Ge", 0.1273, 0.8747, 0.0456], ["Si", 0.383, 0.6215, 0.0425], ["Ge", 0.6256, 0.3709, 0.0448], ["Si", 0.8818, 0.1305, 0.0474], ["Ge", 0.6145, 0.8562, 0.04], ["Si", 0.8935, 0.6322, 0.0406], ["Si", 0.9786, 0.265, 0.9973], ["Ge", 0.2792, 0.9914, 0.0018], ["Si", 0.9688, 0.753, 0.9783], ["Ge", 0.2777, 0.473, 0.9928], ["Si", 0.4838, 0.2512, 0.0042], ["Ge", 0.7912, 0.9711, 0.0039], ["Si", 0.4625, 0.7361, 0.9806], ["Ge", 0.7742, 0.4824, 0.9993], ["O", 0.1048, 0.7409, 0.957], ["O", 0.7798, 0.0171, 0.9454], ["Zr", 0.7195, 0.2142, 0.7968], ["O", 0.9579, 0.5987, 0.6056], ["Zr", 0.0675, 0.5496, 0.5518], ["Zr", 0.7161, 0.7006, 0.9125], ["O", 0.0718, 0.1098, 0.7383], ["O", 0.0082, 0.1963, 0.9504], ["O", 0.1756, 0.665, 0.5952], ["O", 0.271, 0.9485, 0.5802], ["Zr", 0.2521, 0.1356, 0.727], ["Zr", 0.7709, 0.402, 0.8882], ["O", 0.2986, 0.9687, 0.7538], ["Zr", 0.6221, 0.7445, 0.727], ["Zr", 0.0249, 0.4521, 0.8063], ["O", 0.7336, 0.514, 0.9425], ["Zr", 0.2948, 0.328, 0.8072], ["O", 0.8745, 0.7228, 0.9385], ["O", 0.8511, 0.1056, 0.7698], ["Zr", 0.099, 0.6143, 0.655], ["O", 0.2029, 0.5004, 0.8082], ["O", 0.0194, 0.5703, 0.49], ["Zr", 0.5972, 0.6344, 0.5498], ["O", 0.2461, 0.3252, 0.736], ["O", 0.3673, 0.8632, 0.9729], ["O", 0.287, 0.281, 0.8684], ["O", 0.957, 0.3754, 0.7453], ["O", 0.7312, 0.2411, 0.5037], ["O", 0.9056, 0.0943, 0.6777], ["Zr", 0.0385, 0.2122, 0.5373], ["Zr", 0.4878, 0.5711, 0.6541], ["O", 0.2784, 0.7461, 0.7656], ["O", 0.1411, 0.1537, 0.5817], ["O", 0.9849, 0.0318, 0.8672], ["O", 0.0958, 0.4298, 0.6673], ["O", 0.0999, 0.2831, 0.8092], ["O", 0.986, 0.918, 0.6292], ["Zr", 0.286, 0.3679, 0.6707], ["Zr", 0.6043, 0.0783, 0.9164], ["O", 0.9177, 0.8845, 0.7312], ["O", 0.649, 0.2727, 0.6], ["O", 0.6827, 0.5822, 0.6845], ["Zr", 0.5528, 0.1995, 0.6517], ["O", 0.5021, 0.8003, 0.5574], ["Zr", 0.4871, 0.0317, 0.7711], ["O", 0.7873, 0.7787, 0.8444], ["O", 0.682, 0.0128, 0.5725], ["O", 0.4454, 0.0927, 0.89], ["O", 0.2698, 0.7117, 0.8548], ["O", 0.732, 0.5312, 0.5837], ["O", 0.9638, 0.3866, 0.5571], ["O", 0.6031, 0.7205, 0.9634], ["O", 0.4596, 0.6691, 0.7126], ["O", 0.3892, 0.1751, 0.6822], ["O", 0.2018, 0.4369, 0.5485], ["Zr", 0.2822, 0.1012, 0.6182], ["Zr", 0.3481, 0.6276, 0.805], ["Zr", 0.8147, 0.3635, 0.5976], ["O", 0.651, 0.3474, 0.8407], ["O", 0.4487, 0.5454, 0.5865], ["O", 0.392, 0.6662, 0.9388], ["Zr", 0.5867, 0.8871, 0.6115], ["O", 0.1618, 0.2077, 0.667], ["Zr", 0.3315, 0.8248, 0.7034], ["O", 0.44, 0.459, 0.8005], ["O", 0.6277, 0.0638, 0.8247], ["O", 0.8812, 0.3823, 0.4641], ["O", 0.8801, 0.3667, 0.98], ["O", 0.4401, 0.9093, 0.8179], ["Zr", 0.7658, 0.0052, 0.7178], ["O", 0.7001, 0.7014, 0.4999], ["O", 0.3741, 0.8865, 0.467], ["Zr", 0.0006, 0.2713, 0.6917], ["O", 0.1938, 0.0702, 0.8248], ["O", 0.7304, 0.6309, 0.7658], ["O", 0.3901, 0.3483, 0.9829], ["O", 0.296, 0.5519, 0.6642], ["Zr", 0.8953, 0.7761, 0.7887], ["O", 0.7021, 0.8798, 0.7696], ["Zr", 0.6181, 0.8618, 0.8326], ["O", 0.5052, 0.5173, 0.5061], ["Zr", 0.8398, 0.0228, 0.613], ["O", 0.4555, 0.2485, 0.5351], ["O", 0.2463, 0.9205, 0.8853], ["O", 0.8837, 0.1817, 0.5853], ["O", 0.8569, 0.8749, 0.4716], ["O", 0.5021, 0.9045, 0.7204], ["O", 0.2408, 0.0804, 0.9558], ["Zr", 0.271, 0.1095, 0.8917], ["O", 0.9797, 0.0603, 0.505], ["O", 0.4008, 0.8013, 0.6393], ["O", 0.4773, 0.0732, 0.611], ["O", 0.9254, 0.4603, 0.8607], ["O", 0.6852, 0.5633, 0.8655], ["O", 0.7741, 0.834, 0.6013], ["Zr", 0.2325, 0.8883, 0.8162], ["O", 0.5493, 0.152, 0.9719], ["Zr", 0.8918, 0.126, 0.908], ["Zr", 0.7955, 0.6737, 0.6334], ["O", 0.1713, 0.2339, 0.4916], ["O", 0.9201, 0.632, 0.6852], ["O", 0.9371, 0.8911, 0.9947], ["O", 0.7255, 0.2227, 0.9094], ["O", 0.7166, 0.832, 0.6814], ["O", 0.8524, 0.3646, 0.6628], ["O", 0.8687, 0.2244, 0.8425], ["O", 0.0523, 0.8504, 0.8065], ["O", 0.7117, 0.3897, 0.7619], ["Zr", 0.0492, 0.9415, 0.6875], ["O", 0.6205, 0.8822, 0.8974], ["O", 0.4902, 0.3929, 0.6689], ["O", 0.6059, 0.6936, 0.6191], ["O", 0.9531, 0.6028, 0.7755], ["O", 0.2536, 0.7258, 0.5114], ["O", 0.3512, 0.3853, 0.4706], ["Zr", 0.3141, 0.7832, 0.5746], ["O", 0.5324, 0.6877, 0.8083], ["O", 0.388, 0.182, 0.7781], ["O", 0.336, 0.2965, 0.6098], ["O", 0.2347, 0.9891, 0.6748], ["O", 0.1449, 0.7727, 0.6883], ["O", 0.5477, 0.0413, 0.492], ["Zr", 0.604, 0.1522, 0.539], ["Zr", 0.8281, 0.5102, 0.7248], ["Zr", 0.3754, 0.3984, 0.5523], ["O", 0.6306, 0.1319, 0.7392], ["Zr", 0.2538, 0.7671, 0.9199], ["O", 0.6836, 0.0546, 0.6563], ["Zr", 0.6205, 0.5087, 0.8057], ["Zr", 0.0118, 0.1204, 0.8087]]}, "structure_after_r2scan": {"lattice_angstrom": [[10.99, 0.0, 0.0], [0.0, 10.99, 0.0], [0.0, 0.0, 30.417]], "sites_fractional": [["Si", 0.956, 0.981, 0.4578], ["Si", 0.2546, 0.2771, 0.4497], ["Si", 0.9741, 0.4912, 0.4465], ["Si", 0.2769, 0.772, 0.46], ["Si", 0.4761, 0.9815, 0.4488], ["Si", 0.7778, 0.2767, 0.4525], ["Si", 0.4662, 0.4767, 0.4541], ["Si", 0.7596, 0.7656, 0.4556], ["Ge", 0.1187, 0.3814, 0.4038], ["Si", 0.3701, 0.1311, 0.4089], ["Ge", 0.1159, 0.8716, 0.417], ["Si", 0.3743, 0.6306, 0.4108], ["Ge", 0.6177, 0.3716, 0.4111], ["Si", 0.8721, 0.1256, 0.4081], ["Ge", 0.6191, 0.8693, 0.4076], ["Si", 0.8658, 0.6331, 0.4066], ["Si", 0.9977, 0.246, 0.361], ["Ge", 0.2435, 0.9984, 0.3646], ["Si", 0.0004, 0.7506, 0.3632], ["Ge", 0.2531, 0.5065, 0.361], ["Si", 0.4977, 0.247, 0.3621], ["Ge", 0.7473, 0.0, 0.3617], ["Si", 0.4984, 0.7452, 0.3614], ["Ge", 0.7445, 0.5006, 0.3621], ["Si", 0.1236, 0.1264, 0.3162], ["Si", 0.3764, 0.3736, 0.3162], ["Si", 0.1236, 0.6264, 0.3162], ["Si", 0.3764, 0.8736, 0.3162], ["Si", 0.6236, 0.1264, 0.3162], ["Si", 0.8764, 0.3736, 0.3162], ["Si", 0.6236, 0.6264, 0.3162], ["Si", 0.8764, 0.8736, 0.3162], ["Si", 0.9986, 0.0014, 0.272], ["Si", 0.2514, 0.2486, 0.272], ["Si", 0.9986, 0.5014, 0.272], ["Si", 0.2514, 0.7486, 0.272], ["Si", 0.4986, 0.0014, 0.272], ["Si", 0.7514, 0.2486, 0.272], ["Si", 0.4986, 0.5014, 0.272], ["Si", 0.7514, 0.7486, 0.272], ["Ge", 0.1236, 0.3736, 0.2268], ["Si", 0.3764, 0.1264, 0.2268], ["Ge", 0.1236, 0.8736, 0.2268], ["Si", 0.3764, 0.6264, 0.2268], ["Ge", 0.6236, 0.3736, 0.2268], ["Si", 0.8764, 0.1264, 0.2268], ["Ge", 0.6236, 0.8736, 0.2268], ["Si", 0.8764, 0.6264, 0.2268], ["Si", 0.9986, 0.2486, 0.1807], ["Ge", 0.2514, 0.0014, 0.1807], ["Si", 0.9986, 0.7486, 0.1807], ["Ge", 0.2514, 0.5014, 0.1807], ["Si", 0.4986, 0.2486, 0.1807], ["Ge", 0.7514, 0.0014, 0.1807], ["Si", 0.4986, 0.7486, 0.1807], ["Ge", 0.7514, 0.5014, 0.1807], ["Si", 0.1236, 0.1264, 0.1355], ["Si", 0.3764, 0.3736, 0.1355], ["Si", 0.1236, 0.6264, 0.1355], ["Si", 0.3764, 0.8736, 0.1355], ["Si", 0.6236, 0.1264, 0.1355], ["Si", 0.8764, 0.3736, 0.1355], ["Si", 0.6236, 0.6264, 0.1355], ["Si", 0.8764, 0.8736, 0.1355], ["Si", 0.997, 0.007, 0.0929], ["Si", 0.2474, 0.2472, 0.0909], ["Si", 0.0079, 0.4953, 0.0886], ["Si", 0.2531, 0.7395, 0.0874], ["Si", 0.5108, 0.9939, 0.0921], ["Si", 0.7487, 0.2497, 0.0915], ["Si", 0.4996, 0.5029, 0.0895], ["Si", 0.7522, 0.7467, 0.088], ["Ge", 0.1374, 0.3739, 0.04], ["Si", 0.3852, 0.1233, 0.0525], ["Ge", 0.129, 0.8913, 0.0481], ["Si", 0.3767, 0.6142, 0.0397], ["Ge", 0.622, 0.37, 0.0443], ["Si", 0.8798, 0.1336, 0.0473], ["Ge", 0.6144, 0.8604, 0.0398], ["Si", 0.8917, 0.6277, 0.0427], ["Si", 0.9822, 0.2678, 0.9994], ["Ge", 0.2831, 0.9905, 0.0022], ["Si", 0.9746, 0.7452, 0.9819], ["Ge", 0.2785, 0.47, 0.9841], ["Si", 0.4848, 0.2476, 0.0022], ["Ge", 0.7983, 0.9674, 0.0063], ["Si", 0.4751, 0.7402, 0.9846], ["Ge", 0.7758, 0.4795, 0.0022], ["O", 0.1138, 0.735, 0.9635], ["O", 0.7889, 0.0032, 0.9466], ["Zr", 0.7273, 0.1952, 0.8012], ["O", 0.9621, 0.5936, 0.6055], ["Zr", 0.0719, 0.5382, 0.5517], ["Zr", 0.7225, 0.6932, 0.916], ["O", 0.0757, 0.0927, 0.7365], ["O", 0.0118, 0.1984, 0.9524], ["O", 0.1801, 0.6542, 0.5951], ["O", 0.2626, 0.9332, 0.58], ["Zr", 0.2555, 0.1224, 0.726], ["Zr", 0.7721, 0.3926, 0.8928], ["O", 0.3018, 0.9557, 0.7535], ["Zr", 0.6211, 0.7311, 0.7285], ["Zr", 0.0252, 0.4347, 0.8068], ["O", 0.7371, 0.5121, 0.9447], ["Zr", 0.2966, 0.3133, 0.8074], ["O", 0.8833, 0.7246, 0.9405], ["O", 0.8561, 0.0855, 0.7713], ["Zr", 0.1021, 0.6034, 0.6548], ["O", 0.2029, 0.4845, 0.8084], ["O", 0.0282, 0.5608, 0.4897], ["Zr", 0.6022, 0.6261, 0.5488], ["O", 0.2504, 0.3134, 0.7341], ["O", 0.3663, 0.8616, 0.9753], ["O", 0.2881, 0.2656, 0.8677], ["O", 0.962, 0.3665, 0.7437], ["O", 0.7399, 0.2315, 0.502], ["O", 0.9019, 0.0839, 0.6789], ["Zr", 0.0419, 0.2031, 0.5358], ["Zr", 0.4908, 0.5588, 0.6534], ["O", 0.2819, 0.7334, 0.7672], ["O", 0.1501, 0.1498, 0.5796], ["O", 0.0153, 0.0305, 0.8735], ["O", 0.0997, 0.4174, 0.6655], ["O", 0.1005, 0.265, 0.8075], ["O", 0.9875, 0.9142, 0.6298], ["Zr", 0.2874, 0.3545, 0.6694], ["Zr", 0.6089, 0.067, 0.9162], ["O", 0.9143, 0.8677, 0.7296], ["O", 0.6522, 0.2648, 0.5961], ["O", 0.6837, 0.5701, 0.6848], ["Zr", 0.5423, 0.1942, 0.6448], ["O", 0.5042, 0.7896, 0.5577], ["Zr", 0.4872, 0.0183, 0.7734], ["O", 0.793, 0.7693, 0.8449], ["O", 0.6843, 0.0048, 0.573], ["O", 0.4455, 0.0763, 0.8928], ["O", 0.271, 0.6966, 0.8565], ["O", 0.7379, 0.5233, 0.5833], ["O", 0.9673, 0.3781, 0.5566], ["O", 0.6172, 0.7145, 0.9675], ["O", 0.4598, 0.6589, 0.711], ["O", 0.3921, 0.158, 0.6816], ["O", 0.209, 0.4268, 0.5518], ["Zr", 0.2807, 0.0841, 0.6171], ["Zr", 0.348, 0.6122, 0.8071], ["Zr", 0.8177, 0.3533, 0.5962], ["O", 0.6583, 0.3345, 0.8434], ["O", 0.4555, 0.5312, 0.586], ["O", 0.4142, 0.6781, 0.938], ["Zr", 0.5862, 0.8769, 0.6122], ["O", 0.1642, 0.196, 0.6652], ["Zr", 0.3331, 0.8139, 0.7038], ["O", 0.4431, 0.445, 0.8035], ["O", 0.6334, 0.0478, 0.8308], ["O", 0.8825, 0.3805, 0.463], ["O", 0.8815, 0.3665, 0.9807], ["O", 0.4411, 0.8968, 0.8201], ["Zr", 0.7627, 0.9941, 0.719], ["O", 0.7021, 0.6974, 0.4991], ["O", 0.3727, 0.8855, 0.4662], ["Zr", 0.0027, 0.2608, 0.6908], ["O", 0.2054, 0.056, 0.8235], ["O", 0.7329, 0.6183, 0.7663], ["O", 0.3953, 0.343, 0.9781], ["O", 0.2991, 0.5387, 0.6628], ["Zr", 0.8959, 0.7665, 0.789], ["O", 0.7046, 0.8655, 0.7714], ["Zr", 0.62, 0.8465, 0.8345], ["O", 0.5086, 0.5109, 0.5053], ["Zr", 0.838, 0.0162, 0.6141], ["O", 0.4652, 0.2408, 0.5307], ["O", 0.2478, 0.9049, 0.8859], ["O", 0.8888, 0.1717, 0.5852], ["O", 0.8562, 0.8735, 0.4702], ["O", 0.5036, 0.8904, 0.7236], ["O", 0.2371, 0.0738, 0.9559], ["Zr", 0.27, 0.0946, 0.8923], ["O", 0.9859, 0.0532, 0.5032], ["O", 0.4055, 0.7965, 0.6394], ["O", 0.4734, 0.0565, 0.6071], ["O", 0.9238, 0.4372, 0.861], ["O", 0.688, 0.5538, 0.8674], ["O", 0.7753, 0.8259, 0.6033], ["Zr", 0.236, 0.8745, 0.8173], ["O", 0.5539, 0.1468, 0.971], ["Zr", 0.9028, 0.1153, 0.9112], ["Zr", 0.7974, 0.6631, 0.6336], ["O", 0.1731, 0.2327, 0.4907], ["O", 0.922, 0.6173, 0.6855], ["O", 0.9522, 0.8841, 0.0015], ["O", 0.7343, 0.2118, 0.9112], ["O", 0.7103, 0.8227, 0.6826], ["O", 0.8558, 0.3521, 0.6616], ["O", 0.876, 0.1951, 0.8439], ["O", 0.0487, 0.8612, 0.805], ["O", 0.7215, 0.3771, 0.7653], ["Zr", 0.0479, 0.931, 0.6887], ["O", 0.6252, 0.8686, 0.8988], ["O", 0.4923, 0.3809, 0.6683], ["O", 0.6088, 0.6821, 0.6185], ["O", 0.9556, 0.5919, 0.7781], ["O", 0.2584, 0.7207, 0.5103], ["O", 0.3513, 0.384, 0.4699], ["Zr", 0.3153, 0.7714, 0.5735], ["O", 0.5339, 0.6743, 0.8079], ["O", 0.3888, 0.1693, 0.7777], ["O", 0.3571, 0.2769, 0.6095], ["O", 0.2345, 0.9756, 0.6748], ["O", 0.1474, 0.7595, 0.689], ["O", 0.5541, 0.029, 0.4902], ["Zr", 0.6118, 0.1407, 0.5355], ["Zr", 0.8284, 0.4982, 0.7254], ["Zr", 0.3829, 0.3867, 0.5505], ["O", 0.635, 0.1134, 0.7462], ["Zr", 0.2609, 0.7545, 0.9229], ["O", 0.677, 0.0508, 0.6573], ["Zr", 0.6252, 0.4947, 0.8083], ["Zr", 0.0188, 0.0959, 0.8103]]}, "definitions": "The barrier for holes is the channel's valence edge less the insulator's, and that for electrons is the insulator's conduction edge less the channel's. By our own rule, the glass's valence edge passes over one filled level for every 20 anions, which in oxides usually puts it 0.2 to 0.7 eV under the highest, and with nitrogen can put it further. Its conduction edge passes over up to as many empty levels that are spread over fewer than ten atoms.", "notes_on_the_results": {"why_null": "On silicon, melts by this potential put the conduction edges of Al₂O₃, AlN and ZrO₂ 0.9 to 1.7 eV below those from internal photoemission. Si₃Ge wasn't compared, but its faces are mostly silicon, so its barriers are left null too where the cations are mostly Al or mostly Zr."}, "run_times": ["r²SCAN and HSE06 on the channel's crystal in our DFT code (8 atoms): 120 s on 16 vCPUs (Intel Xeon).", "melt, quench and vibrations of the glass with PET-MAD, 6 runs (99 atoms): 888 to 1,535 s each on 4 vCPUs (AMD EPYC, Intel Xeon).", "r²SCAN relaxation of the glass in our DFT code, 6 runs (99 atoms): 70 to 394 s each on 16 vCPUs (AMD EPYC, Intel Xeon).", "levels of the glass in our DFT code, once with HSE06 and twice with dielectric-dependent PBE0, 6 runs (99 atoms): 195 to 486 s each on 16 vCPUs (AMD EPYC, Intel Xeon).", "melt and quench of the insulator on the channel with PET-MAD, 10 runs (218 atoms): 544 to 1,538 s each on 16 vCPUs (AMD EPYC, Intel Xeon).", "r²SCAN relaxation of the stack in our DFT code, 10 runs (218 atoms): 156 to 1,355 s each on 16 vCPUs (AMD EPYC, Intel Xeon)."]}